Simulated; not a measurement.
{"formula": "Cd2TeSe", "space_group": "P-4m2", "property": "point defect", "of": {"defect": "N on Se's site"}, "method": {"name": "r²SCAN+rVV10 supercell at one k-point, searched from several starting structures in PBEsol, corrected for its size, and set against HSE06's band edges", "program": "VASP 6.6.1, with our DFT code for the band edges and the permittivity, and pydefect 0.10.1 for the correction", "known_error": "Twenty-four acceptors' levels were 0.26 eV from measured ones on average, and mostly too deep; formation energies were 0.5 eV off for Schottky and Frenkel pairs, nearly all in halides, and a like calculation of neutral oxygen vacancies was 0.8 eV off."}, "notes": ["Charges from +3 to −1 were calculated, in a supercell of 48 atoms whose images lie 11.8 Å apart. There, at one mean-value k-point, away from Γ, VASP relaxed 17 defect structures with PBEsol, and then, with r²SCAN+rVV10, the best at each charge that the defect held. A relaxation stops, often at its first step in the second functional, once it is predicted to gain under 4 meV more in the first or 8 meV in the second, and that gain is counted. One that runs out of steps may have up to 50 meV left. The size correction (after Kumagai and Oba) uses a static permittivity of 10.3 to 10.4 by axis.", "N₂ is taken as no richer than at 1000 K and 1 bar, and all else is at 0 K.", "Only the nearest neighbours are listed, so longer bonds may be left out.", "The remaining notes are on the crystal's structure and ground state.", "Without spin–orbit coupling, a narrow gap in r²SCAN+rVV10 of a compound of Sb, Te, Hg or Tl can be too wide as well as too narrow.", "With spin–orbit coupling a gap in r²SCAN+rVV10 is usually too narrow, so it needn't be nearer the real one than the gap without."], "caution": "Some of these results are doubtful; see the notes after them.", "structure": {"cell": {"a": 4.47, "c": 6.284}, "sites": [["Cd", "2g", 0, 0.5, 0.2679], ["Te", "1a", 0, 0, 0], ["Se", "1c", 0.5, 0.5, 0.5]], "relaxed_in": "r²SCAN+rVV10", "starting_structure": "a calculated one from the Materials Project"}, "values": {"host_band_gap_eV": 1.35, "stable_charges": [0, -1], "transition_levels": [{"charges": "0/-1", "above_valence_band_eV": 0.06, "below_conduction_band_eV": 1.29, "kind": "shallow acceptor"}], "formation_energy_with_fermi_level_at_valence_band_top_eV": {"+1": 3.99, "0": 3.52, "-1": 3.58}, "formation_energy_with_fermi_level_in_mid_gap_eV": 2.91, "growth_for_these_energies": {"favours_the_defect": "most", "chemical_potentials_from_elements_at_0_K_eV": {"N": -1.03, "Se": -1.45}, "in_equilibrium_with": ["the phases into which the crystal would decompose, in its place", "elemental Cd", "N₂ gas at 1000 K and 1 bar", "solid CdSe from the Materials Project"]}}, "ground_state": {"method": "r²SCAN+rVV10", "program": "our DFT code", "energy_above_hull_meV_per_atom": 15, "magnetic_order": "none"}, "notes_on_the_results": {"notes": ["Aligned by the mean electrostatic potential, HSE06's valence-band top lies 0.23 eV below r²SCAN+rVV10's, and its conduction-band bottom 0.22 eV above r²SCAN+rVV10's, whose gap is 0.91 eV with the supercell's settings. These values leave out spin–orbit coupling, which narrows the ground state's gap by 0.22 eV. Unless it is said below, a deep level stays put while those edges move, so its depth changes by that edge's shift.", "The level (0/−1) is shallow: no deeper state of its hole was found by a search that began in PBEsol, and a hydrogen-like model with a calculated band mass of 0.47 free-electron masses binds it by roughly 0.06 eV. No positive state was found to be stable in the gap (though the crossing (+1/−1) lies only 0.20 eV inside the valence band).", "At a charge of −1, it has 4 Cd at 2.19 Å, where Se had 4 Cd at 2.67 Å.", "At a charge of +1 it or the atoms near it can rearrange, but the best such structure that was found misses being stable by 0.47 eV where it comes nearest: it has 1 Se at 1.99 Å and 3 Cd at 2.22 to 2.25 Å, where Se had 4 Cd at 2.67 Å (of which 1 Cd is now 4.90 Å away), and lies 1.4 Å off the site, and one Se atom has moved 1.2 Å towards the defect's site.", "These energies put the crystal 15 meV per atom above its competing phases of other formulas, which is within the functional's error, so it is taken as level with them, which narrows the chemical potentials' range or fixes them.", "With the Fermi level at the valence-band top, the formation energy is 5.04 eV at a charge of +3 and 4.11 eV at +2. By these runs those charges are never stable, and in a larger cell the defect may not keep them."]}, "run_times": {"this_property": ["Our DFT code, r²SCAN single point, 2 runs (4 atoms): 7 s (72 k-points) and 9 s (294 k-points) on 4 vCPUs (AMD EPYC).", "Our DFT code, r²SCAN single point with band energies, 3 runs (4 atoms, 245 k-points): from 7 s (bands at 3 k-points) to 16 s (bands at 100 k-points) on 4 vCPUs (AMD EPYC), summing to 33 s.", "Our DFT code, HSE06 single point (4 atoms, 108 k-points): 19 s on 16 vCPUs (AMD EPYC).", "Our DFT code, r²SCAN DFPT Γ-point phonons, permittivity and Born charges with their ground state (4 atoms, 245 k-points, 1,296-point k-mesh for the density and further k-points of its own for the field's response): 25 s on 16 vCPUs (AMD EPYC).", "pydefect, finite-size charge corrections, 18 runs: 1 to 3 s each on 4 vCPUs, summing to 36 s.", "Its runs, timed or not, include those on the perfect crystal, and any on an element, but not those behind its hull of competing phases."]}}